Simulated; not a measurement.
{"material": "amorphous SiO₂/largely crystalline HfO₂ with an oxide layer of 75% Zr and 25% Lu", "family": "dipole layers between amorphous silica and largely crystalline hafnia", "design": {"dopant": "Zr", "codopant": "Lu", "share": 25}, "added_cations_1e14_per_cm2": {"Lu": 1.81, "Zr": 5.44}, "method": "Learned potentials made this structure. NEP89 quenched the two films, and PET-MAD relaxed them, and then, with every mass set to 25 u, melted the middle of the stack at 5000 K, held it at 3200 K for 4.5 ps, cooled it to 1400 K in 9 ps and then to 100 K, and relaxed it. r²SCAN at 500 eV (PAW, Γ point, dipole correction) then relaxed it for up to 12 steps, towards 0.12 eV/Å. Atoms tagged 0 stayed where the potentials put them, and those tagged 2 moved as one body. The undoped stacks' and crystalline oxides' values were calculated beforehand in the DFT code, with the same PAW files. A threshold shift is the vacuum step of a blank, which is the same stack with a layer of HfO₂, less this stack's.", "check_against_measurements": "This method missed its check: for six elements, differences between mean shifts were 0.32 V off, where 0.25 was allowed and predicting no change gives 0.44. That supports a large change's direction, and not its size. The other quantities are unchecked. No measured shift was compared for Lu. No measured shift was compared for Zr.", "limits": "There is no silicon channel, gate metal or fixed charge, and the layer was put at the interface by hand. The potentials have no explicit long-range electrostatics. PET-MAD's energies favour large dipoles more than r²SCAN's do, so it probably exaggerates differences between layers. The slab's free faces can set its gap. The melt's height is fixed by an assumed volume for each oxide, which the added thickness mostly repeats.", "note": "This is one small glass. Its step scatters from glass to glass by 0.6 to 1.2 V, depending on the layer, so only the mean of many is a prediction. A state's shares are as the DFT code divides it among the atoms, and another division would give other shares.", "zero_of_the_shifts": "The blank only adds HfO₂ to HfO₂, which should shift nothing, yet its vacuum step lies 0.26 ± 0.05 V from that of the stack with no layer, for an unknown cause. So the zero of these shifts is unsure by about that much, and those from the blank were mostly more negative than the measured ones. This layer's mean shift is negative from the blank and positive from the stack with no layer, so the calculation doesn't show which way it moves a threshold.", "threshold_shift_of_all_cells_V": {"mean": -0.093, "standard_error": 0.061, "cells": 127, "mean_from_the_stack_with_no_layer": 0.165}, "r2SCAN": {"vacuum_step_hafnia_less_silica_eV": -1.124, "slab_gap_eV": 4.008, "highest_filled_state_shares": {"O": 0.96, "Si": 0.0, "Hf": 0.04, "Zr": 0.0, "Lu": 0.0}, "lowest_empty_state_shares": {"O": 0.37, "Si": 0.03, "Hf": 0.08, "Zr": 0.49, "Lu": 0.03}, "threshold_shift_V": -0.245, "largest_force_left_eV_per_angstrom": 0.091, "dopants": {"Lu": {"effective_coordination_number": 5.69, "oxygen_bond_angstrom": 2.232, "share_of_its_oxygens_on_Si": 0.54, "share_of_its_oxygens_on_Hf": 0.54}, "Zr": {"effective_coordination_number": 4.98, "oxygen_bond_angstrom": 2.046, "share_of_its_oxygens_on_Si": 0.61, "share_of_its_oxygens_on_Hf": 0.46}}, "Si_O_Si_bridges": 37, "oxygens_on_one_Si": 22, "O_O_bonds": 0}, "structure_from_the_learned_potentials": {"cell_angstrom": [10.5, 10.5, 29.0], "elements": "O O Si O O O O Si Si O O Si O O O Si O O Si Si Si O O Si O O O Si O O Si Si O O O O O Si Si O O O Si Si O O Si O O Si O O O O O O O O O Si O Si Si O O O O Si Si O O Si Hf O O O Hf Hf O O O Hf O Hf O Hf Hf O O Hf Hf O O O O Hf O O O O Hf Hf O Hf Hf O O O O O O O O O Hf Hf Hf Hf O O O O O Hf O O Hf O O O O Hf O O O Hf Hf O O O Hf O O O Zr Lu O Lu O O Zr O O O O Zr Zr Zr O O O O O O Zr O O", "tags": "10001011101011000110110111110011001110110101000100010101111001010000100011221212111121222222212221121212211211221112122212211111111212221122122111111111111111111111111", "positions_angstrom": [[9.906, 1.715, 11.284], [0.514, 7.755, 7.946], [7.578, 5.099, 5.984], [5.448, 2.96, 7.339], [10.365, 9.626, 10.365], [6.96, 9.418, 5.767], [10.288, 0.608, 15.588], [8.934, 5.753, 10.864], [2.673, 0.499, 9.412], [1.35, 4.02, 5.4], [3.438, 7.807, 10.859], [0.034, 3.964, 6.384], [1.284, 1.26, 9.654], [4.12, 6.93, 13.735], [3.249, 5.728, 5.63], [6.077, 6.374, 8.238], [7.47, 6.648, 5.411], [2.577, 5.598, 12.037], [10.259, 0.742, 10.032], [3.808, 7.034, 6.394], [5.964, 4.781, 10.481], [7.628, 4.796, 10.562], [5.039, 7.69, 5.566], [7.434, 1.676, 14.366], [6.171, 2.114, 13.488], [7.685, 10.081, 10.601], [9.695, 0.256, 18.091], [3.247, 0.882, 14.41], [6.71, 7.757, 7.671], [0.316, 5.029, 7.576], [6.436, 0.091, 9.72], [2.949, 5.828, 13.62], [4.504, 6.445, 7.768], [2.979, 3.756, 7.471], [5.815, 1.351, 10.586], [3.26, 10.457, 10.839], [9.743, 6.069, 9.515], [4.164, 3.02, 8.296], [0.31, 10.393, 16.927], [0.904, 7.519, 11.486], [4.05, 3.232, 5.148], [1.894, 6.107, 9.505], [5.555, 2.891, 5.732], [10.116, 8.454, 11.445], [9.461, 0.794, 8.578], [3.743, 1.508, 8.704], [9.966, 0.881, 7.049], [5.348, 9.339, 9.829], [0.534, 10.145, 6.736], [2.902, 4.169, 5.88], [2.411, 9.718, 8.476], [5.87, 6.269, 9.832], [6.595, 4.036, 5.22], [5.456, 4.38, 11.936], [0.008, 2.388, 6.772], [2.573, 9.947, 14.034], [9.765, 4.909, 11.953], [3.4, 1.82, 13.098], [7.942, 7.898, 14.196], [0.559, 6.25, 8.587], [9.084, 4.483, 5.819], [4.268, 9.176, 11.022], [1.488, 8.949, 7.39], [4.854, 3.82, 9.606], [8.576, 0.774, 6.239], [6.12, 1.372, 5.557], [6.996, 5.216, 7.52], [7.029, 0.372, 6.493], [2.228, 6.753, 10.96], [2.605, 8.134, 6.504], [6.599, 0.377, 8.118], [6.583, 7.89, 6.047], [0.665, 3.807, 19.46], [1.604, 0.102, 17.94], [6.485, 5.506, 23.844], [1.566, 0.258, 22.038], [1.473, 7.104, 16.277], [2.677, 9.005, 22.32], [1.912, 5.443, 20.255], [9.343, 3.757, 21.84], [9.653, 3.745, 18.035], [2.191, 3.603, 15.681], [7.189, 1.578, 15.975], [4.565, 5.095, 17.299], [4.043, 2.008, 23.809], [0.611, 0.324, 19.994], [0.091, 0.255, 23.426], [4.096, 0.259, 21.844], [9.292, 2.008, 23.8], [2.68, 2.008, 22.329], [7.927, 5.506, 22.317], [9.29, 5.511, 23.796], [6.487, 9.001, 23.845], [7.501, 2.277, 20.231], [1.234, 2.006, 23.852], [5.342, 0.252, 23.429], [4.094, 3.755, 21.845], [7.348, 8.8, 20.279], [1.661, 7.492, 18.283], [6.813, 3.754, 22.038], [0.79, 7.188, 20.034], [5.34, 7.253, 23.423], [7.429, 5.51, 20.221], [5.341, 3.754, 23.43], [7.929, 2.005, 22.322], [3.012, 8.325, 16.288], [10.06, 5.758, 19.408], [1.564, 3.756, 22.039], [4.712, 0.336, 14.962], [2.218, 9.106, 20.197], [9.341, 7.255, 21.833], [6.813, 0.254, 22.035], [8.994, 6.258, 16.529], [5.102, 9.187, 12.452], [6.092, 3.698, 19.981], [0.088, 3.756, 23.428], [6.112, 7.168, 19.932], [2.677, 5.508, 22.323], [1.233, 5.508, 23.846], [9.345, 0.26, 21.838], [0.821, 3.45, 14.248], [4.091, 7.253, 21.839], [6.486, 2.002, 23.849], [3.145, 8.976, 18.336], [2.2, 1.77, 20.06], [7.058, 0.2, 18.358], [8.333, 9.172, 18.612], [4.742, 8.114, 18.9], [7.362, 7.296, 18.237], [2.633, 5.496, 16.745], [6.995, 3.885, 18.146], [0.088, 7.255, 23.42], [4.7, 2.524, 19.34], [1.56, 7.256, 22.028], [4.044, 9.004, 23.795], [7.927, 9.005, 22.315], [7.296, 7.248, 15.971], [5.672, 8.625, 15.824], [6.811, 7.255, 22.027], [1.235, 9.003, 23.845], [8.464, 5.339, 18.238], [9.292, 9.006, 23.79], [4.042, 5.508, 23.8], [4.265, 0.123, 17.719], [6.043, 10.477, 16.613], [8.34, 2.059, 18.336], [5.923, 5.842, 16.152], [7.306, 9.04, 12.359], [1.648, 6.502, 14.399], [1.7, 3.25, 17.835], [4.127, 8.746, 14.488], [9.785, 9.196, 12.836], [8.041, 9.204, 16.49], [2.523, 1.623, 15.658], [5.033, 5.451, 19.219], [9.283, 9.468, 14.762], [10.077, 3.128, 12.777], [4.978, 2.422, 12.041], [7.764, 0.104, 13.916], [10.104, 8.92, 19.702], [0.215, 8.82, 16.352], [8.753, 7.396, 11.356], [3.387, 4.462, 14.335], [8.623, 2.662, 13.954], [3.275, 1.893, 18.222], [4.127, 3.26, 16.83], [10.193, 2.05, 19.864]]}, "structure_after_r2SCAN": {"cell_angstrom": [10.5, 10.5, 29.0], "elements": "O O Si O O O O Si Si O O Si O O O Si O O Si Si Si O O Si O O O Si O O Si Si O O O O O Si Si O O O Si Si O O Si O O Si O O O O O O O O O Si O Si Si O O O O Si Si O O Si Hf O O O Hf Hf O O O Hf O Hf O Hf Hf O O Hf Hf O O O O Hf O O O O Hf Hf O Hf Hf O O O O O O O O O Hf Hf Hf Hf O O O O O Hf O O Hf O O O O Hf O O O Hf Hf O O O Hf O O O Zr Lu O Lu O O Zr O O O O Zr Zr Zr O O O O O O Zr O O", "tags": "10001011101011000110110111110011001110110101000100010101111001010000100011221212111121222222212221121212211211221112122212211111111212221122122111111111111111111111111", "positions_angstrom": [[9.826, 1.616, 11.267], [0.514, 7.755, 7.946], [7.578, 5.099, 5.984], [5.448, 2.96, 7.339], [10.376, 9.556, 10.293], [6.96, 9.418, 5.767], [10.183, 0.358, 15.455], [8.917, 5.677, 10.837], [2.67, 0.496, 9.411], [1.35, 4.02, 5.4], [3.427, 7.748, 10.766], [0.034, 3.964, 6.384], [1.274, 1.234, 9.687], [4.11, 6.639, 13.566], [3.249, 5.728, 5.63], [6.077, 6.374, 8.238], [7.47, 6.648, 5.411], [2.582, 5.432, 11.822], [10.248, 0.676, 10.018], [3.808, 7.034, 6.394], [5.962, 4.733, 10.466], [7.626, 4.718, 10.495], [5.039, 7.69, 5.566], [7.339, 1.462, 14.318], [6.043, 1.964, 13.524], [7.697, 10.08, 10.564], [9.6, -0.129, 17.908], [3.167, 0.587, 14.26], [6.71, 7.757, 7.671], [0.316, 5.029, 7.576], [6.431, 0.092, 9.717], [2.939, 5.542, 13.419], [4.504, 6.445, 7.768], [2.979, 3.756, 7.471], [5.785, 1.333, 10.593], [3.261, 10.404, 10.807], [9.78, 5.985, 9.525], [4.164, 3.02, 8.296], [0.23, 10.078, 16.745], [0.904, 7.418, 11.389], [4.05, 3.232, 5.148], [1.944, 6.075, 9.386], [5.555, 2.891, 5.732], [10.119, 8.365, 11.35], [9.461, 0.794, 8.578], [3.743, 1.508, 8.704], [9.966, 0.881, 7.049], [5.369, 9.31, 9.81], [0.534, 10.145, 6.736], [2.902, 4.169, 5.88], [2.411, 9.718, 8.476], [5.885, 6.243, 9.838], [6.595, 4.036, 5.22], [5.483, 4.322, 11.927], [0.008, 2.388, 6.772], [2.507, 9.667, 13.821], [9.691, 4.852, 11.977], [3.328, 1.588, 13.005], [7.882, 7.663, 13.968], [0.559, 6.25, 8.587], [9.084, 4.483, 5.819], [4.247, 9.113, 10.958], [1.488, 8.949, 7.39], [4.838, 3.82, 9.59], [8.576, 0.774, 6.239], [6.12, 1.372, 5.557], [6.996, 5.216, 7.52], [7.029, 0.372, 6.493], [2.242, 6.675, 10.856], [2.605, 8.134, 6.504], [6.599, 0.377, 8.118], [6.583, 7.89, 6.047], [0.539, 3.443, 19.225], [1.522, -0.249, 17.744], [6.372, 5.098, 23.602], [1.453, -0.15, 21.796], [1.37, 6.757, 16.059], [2.564, 8.597, 22.078], [1.789, 5.041, 20.02], [9.23, 3.348, 21.598], [9.526, 3.36, 17.791], [2.19, 3.307, 15.488], [7.106, 1.26, 15.921], [4.585, 4.703, 17.073], [3.929, 1.6, 23.567], [0.507, -0.049, 19.779], [-0.023, -0.154, 23.184], [3.983, -0.15, 21.602], [9.178, 1.599, 23.558], [2.567, 1.599, 22.087], [7.814, 5.097, 22.074], [9.176, 5.102, 23.554], [6.373, 8.593, 23.603], [7.385, 1.89, 19.978], [1.12, 1.598, 23.61], [5.228, -0.156, 23.187], [3.98, 3.347, 21.603], [7.237, 8.393, 20.049], [1.548, 7.089, 18.045], [6.699, 3.345, 21.796], [0.684, 6.79, 19.802], [5.227, 6.844, 23.181], [7.325, 5.115, 19.974], [5.228, 3.346, 23.188], [7.815, 1.596, 22.08], [2.882, 8.009, 16.071], [9.94, 5.383, 19.153], [1.45, 3.348, 21.797], [4.618, 0.03, 14.837], [2.125, 8.686, 19.967], [9.227, 6.846, 21.591], [6.7, -0.154, 21.793], [8.943, 5.932, 16.291], [5.054, 9.025, 12.385], [5.976, 3.301, 19.763], [-0.025, 3.347, 23.186], [6.004, 6.767, 19.695], [2.564, 5.099, 22.081], [1.119, 5.1, 23.604], [9.231, -0.149, 21.596], [0.75, 3.209, 14.125], [3.978, 6.845, 21.597], [6.372, 1.594, 23.607], [3.051, 8.584, 18.12], [2.123, 1.36, 19.832], [6.958, -0.217, 18.185], [8.248, 8.766, 18.408], [4.644, 7.672, 18.603], [7.262, 6.91, 17.993], [2.656, 5.178, 16.486], [6.839, 3.537, 17.893], [-0.025, 6.847, 23.178], [4.606, 2.131, 19.078], [1.446, 6.848, 21.786], [3.93, 8.595, 23.553], [7.814, 8.596, 22.073], [7.242, 6.911, 15.712], [5.591, 8.275, 15.635], [6.698, 6.847, 21.785], [1.121, 8.594, 23.603], [8.353, 4.962, 17.974], [9.179, 8.598, 23.548], [3.928, 5.1, 23.558], [4.16, -0.265, 17.542], [5.935, 10.104, 16.467], [8.197, 1.674, 18.064], [5.92, 5.464, 15.905], [7.231, 8.879, 12.208], [1.616, 6.162, 14.189], [1.623, 2.945, 17.617], [4.03, 8.446, 14.327], [9.795, 9.084, 12.743], [7.952, 8.846, 16.305], [2.414, 1.291, 15.519], [4.926, 5.056, 19.014], [9.186, 9.239, 14.62], [9.924, 3.016, 12.742], [4.905, 2.375, 12.065], [7.672, -0.079, 13.791], [10.012, 8.516, 19.485], [0.146, 8.526, 16.119], [8.736, 7.335, 11.249], [3.354, 4.124, 14.042], [8.5, 2.504, 13.956], [3.156, 1.522, 17.982], [4.064, 2.897, 16.578], [10.111, 1.676, 19.637]]}, "run_times": ["melt and quench of 2 cells with the learned potential PET-MAD, 64 runs (167 atoms): 2,313 to 8,141 s each on 4 vCPUs (AMD EPYC, Intel Xeon).", "r²SCAN relaxation, 128 runs (167 atoms): 123 to 738 s each on 16 vCPUs (AMD EPYC, Intel Xeon).", "HSE06 single point, 4 runs (167 atoms): 659 to 696 s each on 16 vCPUs (AMD EPYC)."]}